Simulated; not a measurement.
{"formula": "CaMg3Si4O12", "space_group": "C2", "property": "Pockels effect", "method": {"name": "r²SCAN perturbation theory for χ⁽²⁾, the Raman tensors, the Born charges and the vibrations at Γ, in a clamped cell at 0 K and at low optical frequency", "program": "The DFT code, with our own scripts for combining those by Veithen, Gonze and Ghosez's formula", "known_error": "In our tests on ten bulk crystals with gaps over 1.5 eV in r²SCAN, a main entry was typically 16% from the measured one and 0.6 to 1.3 times it, but three or four times off against films of AlN and GaN, and other entries were rougher."}, "notes": ["r is in Voigt's notation, with x along a, y along b and z normal to both. Symmetry gives the entries that aren't listed, and all change sign in the inverted crystal.", "Each largest value is over all polarisations of the light and directions of the field. The field's sense, which isn't given, is the one that makes r positive, and its parts' signs follow that.", "A field E changes the refractive index n by −n³rE/2.", "The electrons' and the ions' parts are given for the six largest entries only.", "The remaining notes are on the crystal's structure and ground state.", "The gap in r²SCAN is typically 20 to 30% too narrow, by our tests."], "structure": {"cell": {"a": 9.721, "b": 8.889, "c": 5.247, "beta": 107.2}, "sites": [["Ca", "2a", 0, 0.0005, 0], ["Mg", "2a", 0, 0.6086, 0], ["Mg", "2b", 0, 0.447, 0.5], ["Mg", "2b", 0, 0.7966, 0.5], ["Si", "4c", 0.2068, 0.2908, 1.0033], ["Si", "4c", 0.2103, 0.1064, 0.5109], ["O", "4c", 0.1157, 0.6105, 0.3944], ["O", "4c", 0.1199, 0.7896, 0.8969], ["O", "4c", 0.1231, 0.4432, 0.8887], ["O", "4c", 0.1388, 0.9467, 0.4226], ["O", "4c", 0.1476, 0.2179, 0.2443], ["O", "4c", 0.1495, 0.1699, 0.7521]], "relaxed_in": "r²SCAN", "starting_structure": "a calculated one from the Materials Project"}, "values": {"largest_r_pm_per_V": 0.71, "largest_n3r_pm_per_V": 3.27, "largest_n3r_over_the_permittivity_along_the_field_pm_per_V": 0.43, "of_the_largest_r": {"light_polarised": "at θ = 86° from z and φ = 128° from x", "field": "at θ = 75° from z and φ = 120° from x", "electrons_part_pm_per_V": 0.16, "ions_part_pm_per_V": 0.55, "clamped_permittivity_along_the_field": 7.63, "vibrations_that_give_most": [{"frequency_cm-1": 348, "part_pm_per_V": 0.19, "kinetic_energy": "54% on Mg and 42% on O"}, {"frequency_cm-1": 202, "part_pm_per_V": 0.16, "kinetic_energy": "54% on O, 19% on Ca and 18% on Si"}]}, "r_pm_per_V": {"r22": 0.64, "r12": 0.51, "r61": 0.33, "r32": -0.27, "r43": -0.23, "r63": -0.22, "r41": -0.2, "r52": -0.08}, "electrons_parts_pm_per_V": {"r22": 0.07, "r12": 0.12, "r61": 0.12, "r32": -0.1, "r43": -0.1, "r63": -0.1}, "ions_parts_pm_per_V": {"r22": 0.57, "r12": 0.4, "r61": 0.21, "r32": -0.17, "r43": -0.13, "r63": -0.13}, "refractive_indices_for_light_polarised": {"at θ = 72° from z and φ = 180° from x": 1.658, "along b": 1.664, "at θ = 18° from z and φ = 0° from x": 1.683}}, "ground_state": {"method": "r²SCAN", "program": "dft", "energy_above_hull_meV_per_atom": 16, "magnetic_order": "none"}, "notes_on_the_results": {"notes": ["The electrons' response keeps r²SCAN's own gap, which is about 5.7 eV on its k-mesh, though a mesh can miss the band edges. The cell is clamped, as above its acoustic resonances, so the part that a piezoelectric strain adds is left out.", "The product n³r is largest for about the same light and field as r.", "The ratio of n³r to the clamped permittivity along the field is largest for about the same light and field as r."]}, "run_times": {"this_property": ["r²SCAN DFPT Raman tensors and χ⁽²⁾ with their ground state (20 atoms, 3×3×3 k-mesh, 4×4×4 k-mesh for the density and further k-points of its own for the field's response): 53 s on 16 vCPUs (Intel Xeon).", "r²SCAN DFPT Γ-point phonons, permittivity and Born charges with their ground state (20 atoms, 45 k-points, further k-points of its own for the field's response): 1.9 min on 4 vCPUs (AMD EPYC 9R45).", "Together these used 22 vCPU-minutes."]}}